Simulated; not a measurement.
{"formula": "CaRu2GaC", "space_group": "Cmcm", "property": "relaxed structure and formation energy", "method": {"name": "r²SCAN", "program": "dft", "known_error": "On alloys and other crystals with few anions or none in our tests, it missed measured formation enthalpies by 0.05 eV per atom and volumes by 1.5% on average. Its competing phases and elements may have used any of our builds. Put on one zero, their energies agreed within 0.13 meV per atom in nine of ten, but about one magnetic run in fifty ended in another state."}, "notes": ["A learned potential took the relaxation's first steps, and DFT finished it. No distortion of lower symmetry was looked for, except any that an order of spins or orbitals brings, so the crystal may be unstable against one.", "The hull is built from a list of measured and predicted phases of these elements, in the same method. Most of those were relaxed by a learned potential and then loosely by DFT, which in a few left the potential's cell as it was.", "In our tests the cohesive energies of 22 transition metals missed by 0.4 eV per atom on average, and a compound carries its elements' errors in proportion.", "The states at the Fermi level are averaged over about 0.1 eV.", "Our list of phases has no other structure of this formula, so none was compared."], "values": {"formation_energy_eV_per_atom": -0.283, "energy_above_hull_meV_per_atom": 19, "cohesive_energy_eV_per_atom": 5.31, "band_gap_eV": 0.0, "states_at_fermi_level_per_eV_per_atom": 0.64, "unenhanced_sommerfeld_coefficient_mJ_per_K2_per_mol_of_atoms": 1.51, "density_g_per_cm3": 6.81, "volume_Å3_per_atom": 15.81, "magnetic_order": "none", "dimensions_of_bonding": 3, "is_polar": false, "nearest_neighbours_Å": {"Ru–C": 1.83, "Ru–Ga": 2.52, "Ca–C": 2.75}, "neighbours": {"Ca": "4 C at 2.75 Å, 3 Ga (1 at 2.95 and 2 at 3.18 Å) and 10 Ru (4 at 3.26, 4 at 3.36 and 2 at 3.43 Å)", "Ru": "1 C at 1.83 Å, 3 Ga (1 at 2.52 and 2 at 2.54 Å), 3 Ru (1 at 2.82 and 2 at 2.84 Å) and 5 Ca (2 at 3.26, 2 at 3.36 and 1 at 3.43 Å)", "Ga": "6 Ru (2 at 2.52 and 4 at 2.54 Å) and 3 Ca (1 at 2.95 and 2 at 3.18 Å)", "C": "2 Ru at 1.83 Å (180° apart) and 4 Ca at 2.75 Å"}, "shortest_distances_of_other_pairs_Å": {"Ca–Ca": 3.78}, "lowest_mixture_of_other_formulas": [{"formula": "Ca2Ru2Ga2C", "space_group": "C2/m", "share_of_atoms": 0.7, "formation_energy_eV_per_atom": -0.432, "structure_is_from": "Alexandria"}, {"formula": "Ru", "share_of_atoms": 0.2}, {"formula": "C", "share_of_atoms": 0.1}], "energy_above_that_mixture_meV_per_atom": 19}, "structure": {"cell": {"a": 4.01, "b": 10.834, "c": 7.277}, "sites": [["Ca", "4c", 0, 0.4534, 0.25], ["Ru", "8f", 0, 0.1651, 0.0562], ["Ga", "4c", 0, 0.7257, 0.25], ["C", "4a", 0, 0, 0]], "relaxed_in": "r²SCAN", "before_relaxation": {"source": "a calculated one from the Alexandria database", "space_group": "Cmcm", "cell": {"a": 4.032, "b": 10.946, "c": 7.356}, "sites": [["Ca", "4c", 0, 0.4541, 0.25], ["Ru", "8f", 0, 0.1648, 0.0566], ["Ga", "4c", 0, 0.7272, 0.25], ["C", "4a", 0, 0, 0]]}}, "notes_on_the_results": {"notes": ["Through its 4 C, Ca shares edges with 4 Ca, and corners with 4 Ca (Ca–C–Ca 180°). That count leaves out Ru and Ga.", "The formation energy is relative to fcc Ca, hcp Ru, α-Ga and graphite.", "No lower state came from starting with parallel or opposed spins."]}, "run_times": {"relaxation_and_ground_state": ["The learned potential PET-MAD, first guess at the structure, which DFT may not use (10 atoms): 10 s on 4 vCPUs (AMD EPYC).", "r²SCAN single point, 8 runs (10 atoms): from 12 s (240 k-points, light settings) to 29 s (240 k-points, spin-polarised, light settings) on 4 vCPUs (AMD EPYC), summing to 2.9 min.", "r²SCAN single point, 3 runs (spin-polarised, light settings): from 9 s (10 atoms, 240 k-points) to 12 s (20 atoms, 120 k-points) on 16 vCPUs (AMD EPYC), summing to 31 s.", "r²SCAN relaxation (10 atoms, 240 k-points, 6 steps): 10 s on 16 vCPUs (AMD EPYC).", "r²SCAN single point with band energies (10 atoms, 300 k-points, bands at 244 k-points): 8 s on 16 vCPUs (AMD EPYC).", "Together these used 25 vCPU-minutes."]}}